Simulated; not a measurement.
{"formula": "LaCrF6", "space_group": "R-3m", "property": "orbital make-up of the electronic states", "method": {"name": "r²SCAN+U (U = 1 eV on Cr), with Löwdin's projections of the states", "program": "our DFT code", "known_error": "In our tests on eleven compounds of Cr to Ni, VASP's U, which acts on other orbitals than our DFT code's, gave the d states 1 to 9 points more of the valence edge, in one made the lowest empty state another band's, and moved the d states' centre up by up to 0.4 eV and the anion's p down by up to 0.6 in the five where those were compared, while another choice of orbitals often changes a share by 10 to 60% of itself."}, "notes": ["Our DFT code projects the states on free atoms' orbitals, made orthogonal by Löwdin's method, and our own script averages over energy, so counts and shares are approximate.", "A shell's centre is the mean energy of the middle 80% of its filled states, over all its element's atoms, and its marks are the means around their 10% and 90% points. Its count includes its share of the bonds, so a formally empty shell has one too.", "What a shell has below the lowest energy that is counted, as in the 2s bands of N, O and F, is left out, so its count can be short.", "Energies are from the valence-band top, and states are counted down to −12 eV. A shell may have gaps between its marks, so its centre is a mean and needn't be a level. Weight in a distant band can pull a mark far out, and the centre too.", "The U lowers the filled states of the shell that it acts on and raises the empty ones, so these figures depend on its size.", "The shares of the highest filled and the lowest empty state are means over any states that are degenerate with them. Those within 0.3 eV can differ, since a flatter band nearby can outweigh that state.", "The rest of the states lies in shells that aren't named, such as most elements' outer s, or in no orbital, as between the atoms. Most metals' empty p shells aren't projected on, so their neighbours' counts and shares take in part of that weight.", "The d shell of La is wide enough to take in part of the neighbours' states, so its weight in the filled states can be too high.", "The f shell of La is empty in the free atom, so its count is mixed in from other states, and its weight in the filled states depends much on the projection.", "r²SCAN puts the empty f levels of La too low, so their share of the lowest empty states can be too high.", "The remaining notes are on the crystal's structure and ground state.", "In our tests on five chlorides and bromides, the gap in r²SCAN with a U was up to 1.5 eV too narrow. We have tested no fluoride, whose gap may be several eV too narrow.", "r²SCAN+U can choose the wrong magnetic order, or give one to a crystal that really has none."], "caution": "The crystal's structure or ground state is in some doubt; see the notes after the results.", "structure": {"cell": {"a": 7.005, "c": 6.872}, "sites": [["La", "3a", 0, 0, 0], ["Cr", "3b", 0, 0, 0.5], ["F", "18h", 0.1211, 0.8789, 0.6745]], "relaxed_in": "r²SCAN+U (U = 1 eV on Cr)", "starting_structure": "a calculated one from the Alexandria database"}, "values": {"filled_shells": {"La 5d": {"electrons_per_atom": 0.8, "centre_eV": -4.56, "lower_mark_eV": -5.7, "upper_mark_eV": -2.8}, "La 4f": {"electrons_per_atom": 0.2, "centre_eV": -3.8, "lower_mark_eV": -5.3, "upper_mark_eV": -2.3}, "Cr 3d": {"electrons_per_atom": 3.9, "centre_eV": -2.05, "lower_mark_eV": -5.4, "upper_mark_eV": -0.1}, "F 2p": {"electrons_per_atom": 5.6, "centre_eV": -3.76, "lower_mark_eV": -5.3, "upper_mark_eV": -2.4}}, "shares_within_0.3_eV_of_the_valence_band_top_percent": {"Cr 3d": 70, "F 2p": 26, "La 5d": 1, "the rest": 3}, "shares_within_0.3_eV_of_the_conduction_band_bottom_percent": {"La 4f": 91, "Cr 3d": 6, "F 2p": 2, "the rest": 1}, "shares_of_the_highest_filled_state_percent": {"Cr 3d": 67, "F 2p": 31, "La 5d": 1, "the rest": 1}, "shares_of_the_lowest_empty_state_percent": {"La 4f": 59, "Cr 3d": 32, "F 2p": 5, "the rest": 4}, "other_spins_edge_below_the_valence_band_top_eV": 1.67, "other_spins_edge_above_the_conduction_band_bottom_eV": 0.05, "top_and_bottom_have_opposite_spins": false}, "ground_state": {"method": "r²SCAN+U", "program": "our DFT code", "energy_above_hull_meV_per_atom": 53, "magnetic_order": "ferromagnetic", "kind_of_order_is_decided_in_this_method": false}, "notes_on_the_results": {"notes": ["The remaining notes are on the crystal's structure and ground state.", "The crystal's relaxation moved far from the starting structure.", "The crystal's relaxation began in space group C2/m with 8 atoms in the primitive cell, and ended within 0.03 Å of the higher symmetry of space group R-3m.", "The magnetic order is undecided, since the lowest states are too close to rank with confidence."]}, "run_times": {"this_property": ["Our DFT code, r²SCAN+U single point with density of states (8 atoms, 6×6×6 k-mesh, 12×12×12 k-mesh for the density of states, spin-polarised): 47 s on 16 vCPUs (Intel Xeon)."]}}